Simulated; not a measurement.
{"formula": "MgZrZn11", "space_group": "C2/m", "property": "relaxed structure and formation energy", "method": {"name": "r²SCAN", "program": "dft", "known_error": "On alloys and other crystals with few anions or none in our tests, it missed measured formation enthalpies by 0.05 eV per atom and volumes by 1.5% on average. Its competing phases and elements may have used any of our builds. Put on one zero, their energies agreed within 0.13 meV per atom in nine of ten, but about one magnetic run in fifty ended in another state."}, "notes": ["A learned potential took the relaxation's first steps, and DFT finished it. No distortion of lower symmetry was looked for, except any that an order of spins or orbitals brings, so the crystal may be unstable against one.", "The hull is built from a list of measured and predicted phases of these elements, in the same method. Most of those were relaxed by a learned potential and then loosely by DFT, which in a few left the potential's cell as it was.", "In our tests the cohesive energies of 22 transition metals missed by 0.4 eV per atom on average, and a compound carries its elements' errors in proportion.", "The states at the Fermi level are averaged over about 0.1 eV.", "A label such as Zn1 counts that element's sites, in the structure's order.", "The formation energy is relative to hcp Mg, ω-Zr (lower in r²SCAN than its usual form) and hcp Zn.", "Our list of phases has no other structure of this formula, so none was compared."], "structure": {"cell": {"a": 5.282, "b": 12.028, "c": 6.7, "beta": 112.96}, "sites": [["Mg", "2a", 0, 0, 0], ["Zr", "2c", 0, 0, 0.5], ["Zn", "2b", 0, 0.5, 0], ["Zn", "4f", 0.25, 0.25, 0.5], ["Zn", "8j", 0.0988, 0.3935, 0.7082], ["Zn", "8j", 0.1872, 0.1793, 0.8466]], "relaxed_in": "r²SCAN", "before_relaxation": {"source": "a calculated one from the Alexandria database", "space_group": "C2/m", "cell": {"a": 5.36, "b": 12.254, "c": 6.767, "beta": 113.16}, "sites": [["Mg", "2a", 0, 0, 0], ["Zr", "2c", 0, 0, 0.5], ["Zn", "2b", 0, 0.5, 0], ["Zn", "4f", 0.25, 0.25, 0.5], ["Zn", "8j", 0.0967, 0.3943, 0.7071], ["Zn", "8j", 0.183, 0.1779, 0.8467]]}}, "values": {"formation_energy_eV_per_atom": -0.121, "energy_above_hull_meV_per_atom": 58, "cohesive_energy_eV_per_atom": 1.94, "band_gap_eV": 0.0, "states_at_fermi_level_per_eV_per_atom": 0.25, "unenhanced_sommerfeld_coefficient_mJ_per_K2_per_mol_of_atoms": 0.58, "density_g_per_cm3": 7.07, "volume_Å3_per_atom": 15.07, "magnetic_order": "none", "dimensions_of_bonding": 3, "is_polar": false, "nearest_neighbours_Å": {"Zn–Zn": 2.51, "Mg–Zn": 2.59, "Zr–Zn": 3.04}, "neighbours": {"Mg": "10 Zn (4 at 2.59, 2 at 2.64 and 4 at 2.73 Å) and 2 Zr at 3.35 Å [icosahedron]", "Zr": "18 Zn at 3.04 to 3.36 Å and 2 Mg at 3.35 Å", "Zn1": "8 Zn (4 at 2.56 and 4 at 2.67 Å), 2 Mg at 2.64 Å and 2 Zr at 3.36 Å [icosahedron]", "Zn2": "10 Zn at 2.51 to 2.70 Å and 2 Zr at 3.28 Å [icosahedron]", "Zn3": "9 Zn at 2.51 to 3.01 Å, 1 Mg at 2.59 Å and 2 Zr at 3.19 and 3.22 Å", "Zn4": "11 Zn at 2.55 to 3.14 Å, 1 Mg at 2.73 Å and 1 Zr at 3.04 Å"}, "lowest_mixture_of_other_formulas": [{"formula": "Zr5Zn39", "space_group": "C2/m", "share_of_atoms": 0.483, "formation_energy_eV_per_atom": -0.203, "structure_is_from": "the Materials Project"}, {"formula": "ZrZn12", "space_group": "I4/mmm", "share_of_atoms": 0.286, "formation_energy_eV_per_atom": -0.151, "structure_is_from": "Alexandria"}, {"formula": "MgZn2", "space_group": "P6_3/mmc", "share_of_atoms": 0.231, "formation_energy_eV_per_atom": -0.165, "structure_is_from": "the Materials Project"}], "energy_above_that_mixture_meV_per_atom": 58}, "notes_on_the_results": {"notes": ["No lower state came from starting with parallel or opposed spins."]}, "run_times": {"relaxation_and_ground_state": ["The learned potential PET-MAD, first guess at the structure, which DFT may not use (13 atoms): 18 s on 4 vCPUs (AMD EPYC).", "r²SCAN single point, 2 runs (13 atoms): 13 s (48 k-points, spin-polarised) and 16 s (192 k-points, light settings) on 4 vCPUs (AMD EPYC).", "r²SCAN single point, 8 runs: from 11 s (13 atoms, 192 k-points, spin-polarised, light settings) to 26 s (26 atoms, 96 k-points, spin-polarised, light settings) on 16 vCPUs (AMD EPYC), summing to 2.4 min.", "r²SCAN relaxation (13 atoms, 240 k-points, 5 steps): 15 s on 16 vCPUs (AMD EPYC).", "r²SCAN single point with band energies (13 atoms, 240 k-points, bands at 338 k-points): 16 s on 16 vCPUs (AMD EPYC).", "Together these used 49 vCPU-minutes."]}}